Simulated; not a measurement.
{"formula": "Sr2Ir4AlSi3", "space_group": "P-4m2", "property": "surface energy and work function", "of": {"face": "(1 0 0)", "terminations": ["SrIr2Si2, with SrIr2AlSi at 2.08 Å beneath it as cut", "SrIr2AlSi, with SrIr2Si2 at 2.08 Å beneath it as cut"]}, "method": {"name": "r²SCAN on a slab", "program": "dft", "known_error": "In our r²SCAN tests, work functions were 0.2 eV too low on average and up to 0.7 (37 faces of 16 crystals), and five elements' mean surface energies within 21% of measurement; compounds' are untested."}, "notes": ["The surface stress is rough: in our test on one face of a metal, it went from 0.8 to 1.9 N/m with the mesh and the thickness.", "The cut breaks 14.0 Sr–Ir (3.19 to 3.29 Å), 11.7 Sr–Si (3.22 to 3.31 Å), 7.0 Ir–Si (2.42 to 2.48 Å), 4.7 Ir–Ir (2.95 Å), 2.3 Ir–Al (2.48 Å) and 2.3 Sr–Al (3.31 Å) bonds per nm², besides 4.7 Al–Si (2.95 Å) contacts, for the two new faces together.", "The slab's two sides differ, so its energy and stress are their means, and any pair of numbers is in the order of the terminations.", "The slab is bare and stoichiometric. A learned potential (PET-OMat) chose its cut and starting positions, from which r²SCAN relaxed it, with its middle held. A reconstruction may have been missed, and no other thickness was tried.", "The values leave out spin–orbit coupling."], "structure": {"cell": {"a": 4.166, "c": 10.254}, "sites": [["Sr", "2g", 0, 0.5, 0.2486], ["Ir", "1a", 0, 0, 0], ["Ir", "1b", 0.5, 0.5, 0], ["Ir", "2g", 0, 0.5, 0.6318], ["Al", "1c", 0.5, 0.5, 0.5], ["Si", "1d", 0, 0, 0.5], ["Si", "2g", 0, 0.5, 0.8791]], "relaxed_in": "r²SCAN", "starting_structure": "a calculated one from the Alexandria database", "slab": {"atoms": 30, "thickness_A": 12.5, "surface_cell": {"a": 4.17, "b": 10.25, "gamma": 90.0}}}, "values": {"mean_surface_energy_J_per_m2": 1.45, "work_function_eV": [3.7, 3.71], "mean_tensile_surface_stress_averaged_over_directions_N_per_m": 2.1, "outer_atoms_move_out_from_slab_middle_A": [{"Sr": 0.18, "Ir": {"least": -0.2, "greatest": 0.05}, "Si": {"least": -0.16, "greatest": 0.03}}, {"Sr": 0.2, "Ir": {"least": -0.23, "greatest": -0.08}, "Al": -0.02, "Si": 0.03}]}, "ground_state": {"method": "r²SCAN", "program": "dft", "energy_above_hull_meV_per_atom": 41, "magnetic_order": "none"}, "run_times": {"this_property": ["The learned potential PET-OMat, first guess at the structure, which DFT may not use (10 atoms): 10 s on 4 vCPUs (AMD EPYC).", "The learned potential PET-OMat, screening and relaxations of candidate slabs, 3 runs (at most 112 atoms): from 39 s (1 face) to 4.4 min (13 faces) on 16 vCPUs (AMD EPYC), summing to 6.6 min.", "r²SCAN relaxation in a fixed cell, 5 runs (cell with vacuum, 5 steps): from 23 s (20 atoms, 81 k-points) to 1.9 min (30 atoms, 36 k-points) on 16 vCPUs, summing to 5.6 min.", "r²SCAN single point, 9 runs: from 13 s (10 atoms, 1,183 k-points) to 2.1 min (40 atoms, 100 k-points, cell with vacuum) on 16 vCPUs, summing to 8.4 min.", "Together these used 5.5 vCPU-hours.", "These runs were for 5 cuts of its faces together."]}}